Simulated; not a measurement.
{"formula": "RbFeCl3", "space_group": "C2/c", "property": "effective masses", "method": {"name": "r²SCAN+U without spin–orbit coupling or phonons, as the bare bands' conductivity masses, averaged over each edge's carriers at 300 K", "program": "The DFT code and BoltzTraP2 26.3.1"}, "notes": ["A carrier's mass is the harmonic mean over directions.", "The distance to the next band is the least at one k-point, among the states within 0.1 eV of the edge.", "The masses are averaged over magnetic domains.", "The moments are held in their order, which a real crystal may have lost at 300 K. Another order, even of nearly the same energy, can halve or double a heavy mass.", "Values are capped at 50 mₑ. A heavier mass is only rough, and the interpolation's noise can make it far too light.", "These masses can depend strongly on the U, and with the same U two codes differed by a quarter in one of our tests. Real carriers in such a crystal may hop as small polarons, which are left out.", "The remaining notes are on the crystal's structure and ground state.", "In our tests on five chlorides and bromides, the gap in r²SCAN with a U was up to 1.5 eV too narrow.", "r²SCAN+U can choose the wrong magnetic order, or give one to a crystal that really has none.", "With a U, an order of the d orbitals can distort a crystal far more than it really does."], "caution": "Some of these results are doubtful; see the notes after them.", "values": {"electron_mass_mₑ": "over 50", "electron_masses_by_direction_mₑ": {"at 40° from the normal to the bc plane": 41, "at 40° from c": "over 50", "along b": "over 50"}, "electron_density_of_states_mass_mₑ": 15, "effective_density_of_conduction_states_at_300_K_per_cm3": 1.5e+21, "distance_to_the_next_conduction_band_of_its_spin_eV": 0.13, "hole_mass_mₑ": "over 50", "hole_masses_by_direction_mₑ": {"along b": 29, "along a": "over 50", "normal to the ab plane": "over 50"}, "hole_density_of_states_mass_mₑ": 18, "effective_density_of_valence_states_at_300_K_per_cm3": 1.9e+21, "distance_to_the_next_valence_band_of_its_spin_eV": 0.41}, "structure": {"cell": {"a": 7.06, "b": 12.34, "c": 6.044, "beta": 92.22}, "sites": [["Rb", "4e", 0, 0.3307, 0.25], ["Fe", "4a", 0, 0, 0], ["Cl", "4e", 0, 0.838, 0.25], ["Cl", "8f", 0.2425, 0.0796, 0.2731]], "relaxed_in": "r²SCAN+U (U = 2.5 eV on Fe)", "starting_structure": "a calculated one from the Materials Cloud three-dimensional crystals database, as copied in the data set Massive Atomic Diversity"}, "ground_state": {"method": "r²SCAN+U", "program": "dft", "energy_above_hull_meV_per_atom": 0, "magnetic_order": "antiferromagnetic"}, "notes_on_the_results": {"notes": ["Electrons: 41.4 mₑ at 40° from the normal to the bc plane, 150 at 40° from c and 220 along b, with a harmonic mean of 85. Their density-of-states mass, with all bands and valleys, is 15.0 mₑ. At the edge's own wavevector, the next band of its spin lies 0.18 eV higher. Among the states within 0.1 eV of the edge, that vertical distance falls to about 0.13 eV.", "Holes: 29.4 mₑ along b, 76 along a and 600 normal to the ab plane, with a harmonic mean of 61. Their density-of-states mass, with all bands and valleys, is 17.6 mₑ. At the edge's own wavevector, the next band of its spin lies 0.44 eV lower. Among the states within 0.1 eV of the edge, that vertical distance falls to about 0.41 eV.", "The magnetic cell is twice as large as the crystal's primitive cell. That folds the bands, so the next band can be the same one, brought from another wavevector.", "The remaining notes are on the crystal's structure and ground state.", "The crystal's relaxation began in space group P6_3/mmc with 10 atoms in the primitive cell, and didn't keep that symmetry."], "on_the_method": {"known_error": "We have no test on magnets or on bands as narrow as its electrons' and holes', whose masses depend strongly on the functional and the U, and whose real carriers often hop as small polarons."}}, "run_times": {"this_property": ["r²SCAN+U single point with band energies, 4 runs (20 atoms, 96 k-points, spin-polarised): from 57 s (bands at 40 k-points) to 5.5 min (bands at 320 k-points) on 16 vCPUs, summing to 11 min.", "BoltzTraP2, band interpolation and Boltzmann transport (20 atoms, 14 bands, 61 irreducible k-points): 4 s on 4 vCPUs (AMD EPYC).", "Together these used 2.9 vCPU-hours."]}}